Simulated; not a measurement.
{"formula": "Rb2MgPu2S6", "space_group": "C2/m", "property": "orbital make-up of the electronic states", "method": {"name": "r²SCAN+rVV10, with Löwdin's projections of the states", "program": "our DFT code", "known_error": "In our tests on 61 crystals, our DFT code and VASP agreed within 0.05 eV on a centre and 1 point on a share nine times in ten, but another choice of orbitals often changes a share by 10 to 60% of itself, and typically moves a centre by 0.1 eV, or by 0.3 for an early metal's d and 0.7 for a metal's p."}, "notes": ["Our DFT code projects the states on free atoms' orbitals, made orthogonal by Löwdin's method, and our own script averages over energy, so counts and shares are approximate.", "A shell's centre is the mean energy of the middle 80% of its filled states, over all its element's atoms, and its marks are the means around their 10% and 90% points. Its count includes its share of the bonds, so a formally empty shell has one too.", "Energies are from the valence-band top, and states are counted down to −12 eV, or −17 for Rb 4p, Pu 6d and S 3p. A shell may have gaps between its marks, so its centre is a mean and needn't be a level. Weight in a distant band can pull a mark far out, and the centre too.", "In reality the 5f states of Pu are much changed by spin–orbit coupling and by correlation, which are left out, so their figures are only a rough guide.", "The shares of the highest filled and the lowest empty state are means over any states that are degenerate with them. Those within 0.3 eV can differ, since a flatter band nearby can outweigh that state.", "The rest of the states lies in shells that aren't named, such as most elements' outer s, or in no orbital, as between the atoms. Most metals' empty p shells aren't projected on, so their neighbours' counts and shares take in part of that weight.", "The d shell of Pu is wide enough to take in part of the neighbours' states, so its weight in the filled states can be too high.", "These states are calculated without spin–orbit coupling, which would split Rb 4p.", "The remaining notes are on the crystal's structure and ground state.", "A partly filled 5f shell has several states in r²SCAN, and a calculation can end in one that is up to 0.1 eV per atom above the lowest, with another gap and another ranking of the magnetic orders.", "r²SCAN puts the filled 5f levels of plutonium too high and the empty ones too low, so the real gap may be much wider than r²SCAN's.", "With spin–orbit coupling a gap in r²SCAN+rVV10 is usually too narrow, so it needn't be nearer the real one than the gap without.", "r²SCAN+rVV10 can choose the wrong magnetic order, or give one to a crystal that really has none."], "caution": "The crystal's structure or ground state is in some doubt; see the notes after the results.", "structure": {"cell": {"a": 6.894, "b": 11.7, "c": 8.023, "beta": 105.61}, "sites": [["Rb", "4g", 0, 0.1655, 0], ["Mg", "2c", 0, 0, 0.5], ["Pu", "4h", 0, 0.3338, 0.5], ["S", "4i", 0.2658, 0, 0.3153], ["S", "8j", 0.2272, 0.1671, 0.685]], "relaxed_in": "r²SCAN+rVV10", "starting_structure": "a calculated one from the Alexandria database"}, "values": {"filled_shells": {"Rb 4p": {"electrons_per_atom": 6.0, "centre_eV": -10.52, "lower_mark_eV": -11.1, "upper_mark_eV": -10.3}, "Pu 6d": {"electrons_per_atom": 2.4, "centre_eV": null, "lower_mark_eV": null, "upper_mark_eV": -1.5}, "Pu 5f": {"electrons_per_atom": 5.0, "centre_eV": -1.31, "lower_mark_eV": -2.3, "upper_mark_eV": -0.3}, "S 3p": {"electrons_per_atom": 4.7, "centre_eV": -1.92, "lower_mark_eV": -3.2, "upper_mark_eV": -0.8}}, "shares_within_0.3_eV_of_the_valence_band_top_percent": {"Pu 5f": 57, "S 3p": 39, "Pu 6d": 1, "the rest": 3}, "shares_within_0.3_eV_of_the_conduction_band_bottom_percent": {"Pu 5f": 87, "S 3p": 9, "Pu 6d": 2, "the rest": 2}, "shares_of_the_highest_filled_state_percent": {"Pu 5f": 74, "S 3p": 25, "the rest": 1}, "shares_of_the_lowest_empty_state_percent": {"Pu 5f": 92, "S 3p": 5, "Pu 6d": 1, "the rest": 2}, "other_spins_edge_below_the_valence_band_top_eV": 0.83, "other_spins_edge_above_the_conduction_band_bottom_eV": 1.24, "top_and_bottom_have_opposite_spins": false}, "ground_state": {"method": "r²SCAN+rVV10", "program": "our DFT code", "energy_above_hull_meV_per_atom": 43, "magnetic_order": "ferromagnetic", "kind_of_order_is_decided_in_this_method": false}, "notes_on_the_results": {"notes": ["Part of Pu 6d lies far down, among the s bands, which pull its lower mark down to −11.9 eV, and can pull its centre too, which comes out at −4.50 eV, so neither is given as a value.", "The highest energy at which Rb 4p holds most of the states is −10.12 eV, and the next band begins 6.15 eV above that.", "The remaining notes are on the crystal's structure and ground state.", "The ground state's moments on plutonium are the spins alone, without the orbital moments that spin–orbit coupling brings. The real moments on plutonium, and their order, may be quite different, or they may vanish.", "The magnetic order is undecided, since the lowest states are too close to rank with confidence."]}, "run_times": {"this_property": ["Our DFT code, r²SCAN+rVV10 single point with density of states (11 atoms, 100 k-points, 700-point k-mesh for the density of states, spin-polarised): 1.9 min on 16 vCPUs (Intel Xeon)."]}}